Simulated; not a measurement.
{"formula": "SrRu3O9", "space_group": "P2_1/m", "property": "lattice thermal conductivity", "of": {"temperature_K": 300}, "method": {"name": "the phonons' Boltzmann equation with three-phonon, four-phonon and isotope scattering but none by electrons or spins, and wave-like tunnelling between branches, on forces from r²SCAN", "program": "The DFT code, phono3py 4.13 and FourPhonon 1.3, with our own scripts for the force constants", "known_error": "In our test on six metals, against the lattice's part in published calculations that have the electrons' scattering, three came within 15% and three were about 2 to 4 times too high, and four carbides and nitrides that we checked for their high values were 4 to 9 times too high."}, "notes": ["The crystal is taken as perfectly ordered, and any mixing of its elements on one kind of site, as in a solid solution, would usually lower the conductivity, and greatly if their masses differ widely.", "The conductivity is a mean over directions, for the perfect lattice as it is at 0 K, whether or not that survives to this temperature.", "The force constants were fitted to the forces in 36 randomly displaced supercells, without the long-range forces of Born charges, which need a gap.", "The forces are those of the antiferromagnetic state that was calculated, at 0 K. Heat that the spins carry is left out, and so is their scattering of phonons. That scattering would lower the lattice's part, above all where the spins are disordered.", "In r²SCAN the crystal has no gap, or one of under 0.1 eV. Heat that electrons carry, which is most of a good metal's, is left out, and so is their scattering of phonons. In our test, InAs, InSb and black phosphorus, whose calculated gaps are under 0.1 eV, came within 13% of their measured conductivities. Cu, TiC and θ-TaN came within 15% of the lattice's part in published calculations that have that scattering, but W was 4 times as high. Al was about 2 to 3.5 times as high as published even without it. TiN, HfN, TaC and NbC, which were checked for their high values, were 4 to 9 times as high as published lattice parts.", "The strongest bonds set the cubic forces' share, which says little of a loosely held atom.", "The carriers' medians are weighted by the heat that each mode carries, and that of the free path needn't be the product of the other two. These medians follow whichever modes still carry the heat, so more scattering can raise them.", "Branches are counted from the lowest at each wavevector.", "The phonons' mesh has 225 wavevectors, and a listed mode's share of the heat is that of all its equivalent wavevectors together. The modes nearest Γ also stand for the longer waves that the mesh misses, so their shares, and those of the lowest frequencies, depend on the mesh.", "Tunnelling between branches is in the conductivity, and is left out of the shares of the heat and of the medians.", "An element's sites are numbered in the order in which the structure lists them.", "The heat capacity and the diffusivity too are the vibrations' alone.", "The supercells' electrons are smeared by 0.2 eV, which weakens any anomaly that comes from the Fermi surface.", "Wavevectors q are in the reciprocal axes of the conventional cell.", "The remaining notes are on the crystal's structure and ground state.", "A non-collinear magnetic order, of which none was calculated, may be lower.", "Without a U, r²SCAN can turn an insulating oxide or halide with moments into a metal.", "r²SCAN can give a metal moments that are too large, or that the real one lacks, and can choose the wrong order."], "caution": "Some of these results are doubtful; see the notes after them.", "values": {"conductivity_W_per_m_K": 6.8, "conductivity_by_axis_W_per_m_K": {"a": 5.5, "b": 9.4, "c": 5.5}, "principal_conductivities_W_per_m_K": [5.4, 5.7, 9.4], "isotopically_pure_conductivity_W_per_m_K": 6.9, "conductivity_in_100_nm_grains_W_per_m_K": 4.7, "conductivity_by_axis_within_one_100_nm_grain_W_per_m_K": {"a": 3.8, "b": 6.7, "c": 3.6}, "frequency_below_which_heat_is_carried_in_100_nm_grains_cm-1": {"50%": 93, "90%": 227}, "percent_of_heat_by_the_lowest_three_branches_in_100_nm_grains": 49, "lattice_thermal_diffusivity_mm2_per_s": 2.6, "isochoric_heat_capacity_MJ_per_m3_K": 2.61, "heat_carriers": {"median_free_path_nm": 34, "median_speed_km_per_s": 3.2, "median_lifetime_ps": 9.6, "percent_of_heat_capacity_that_carries_half_the_heat": 0.83}, "frequency_below_which_heat_is_carried_cm-1": {"50%": 70, "90%": 188}, "percent_of_heat_by_frequency_cm-1": {"0 to 50": 33, "50 to 100": 35, "100 to 150": 15, "150 to 200": 8, "200 to 250": 3, "250 to 300": 1, "over 300": 4}, "percent_of_heat_by_branch": {"1": 33, "2": 20, "3": 11, "4": 5, "5": 2, "6": 2, "7 to 78": 27}, "modes_that_carry_the_most_heat": [{"branch": 1, "at": "q = (0, 1/5, 0)", "equivalent_wavevectors": 2, "frequency_cm-1": 29, "speed_km_per_s": 3.2, "lifetime_ps": 130, "percent_of_heat": 5.5}, {"branch": 2, "at": "q = (0, 1/5, 0)", "equivalent_wavevectors": 2, "frequency_cm-1": 35, "speed_km_per_s": 3.8, "lifetime_ps": 53, "percent_of_heat": 3.1}, {"branch": 1, "at": "q = (1/9, 1/5, 0)", "equivalent_wavevectors": 4, "frequency_cm-1": 41, "speed_km_per_s": 3.6, "lifetime_ps": 35, "percent_of_heat": 2.9}, {"branch": 1, "at": "q = (0, 0, 1/5)", "equivalent_wavevectors": 2, "frequency_cm-1": 28, "speed_km_per_s": 3.2, "lifetime_ps": 69, "percent_of_heat": 2.7}, {"branch": 2, "at": "q = (1/9, 0, 0)", "equivalent_wavevectors": 2, "frequency_cm-1": 29, "speed_km_per_s": 4.2, "lifetime_ps": 50, "percent_of_heat": 2.4}, {"branch": 1, "at": "q = (1/9, 0, 0)", "equivalent_wavevectors": 2, "frequency_cm-1": 27, "speed_km_per_s": 3.8, "lifetime_ps": 57, "percent_of_heat": 2.3}, {"branch": 3, "at": "q = (1/9, 0, 0)", "equivalent_wavevectors": 2, "frequency_cm-1": 43, "speed_km_per_s": 6.2, "lifetime_ps": 21, "percent_of_heat": 2.2}, {"branch": 2, "at": "q = (0, 0, 1/5)", "equivalent_wavevectors": 2, "frequency_cm-1": 37, "speed_km_per_s": 4.2, "lifetime_ps": 32, "percent_of_heat": 2.1}], "heat_capacity_weighted_anharmonic_linewidth_percent_of_frequency": 2.1, "cubic_forces_at_classical_thermal_displacements_percent_of_harmonic": 17, "four_phonon_percent_of_heat_carrying_phonons_scattering": 5, "tunnelling_percent_of_conductivity": 9}, "structure": {"cell": {"a": 5.444, "b": 7.406, "c": 7.882, "beta": 94}, "sites": [["Sr", "2e", 0.0367, 0.25, 0.4384], ["Ru", "2a", 0, 0, 0], ["Ru", "4f", 0.4672, 0.0019, 0.6951], ["O", "2e", 0.0685, 0.25, 0.99], ["O", "2e", 0.3815, 0.25, 0.6828], ["O", "2e", 0.4478, 0.25, 0.301], ["O", "4f", 0.1646, 0.5472, 0.7913], ["O", "4f", 0.2829, 0.5361, 0.4736], ["O", "4f", 0.3012, 0.5372, 0.1244]], "relaxed_in": "r²SCAN", "starting_structure": "a calculated one from the Alexandria database"}, "ground_state": {"method": "r²SCAN", "program": "dft", "energy_above_hull_meV_per_atom": 53, "magnetic_order": "antiferromagnetic"}, "notes_on_the_results": {"notes": ["The direction of the lowest principal value lies 41° from c.", "The conductivity would be 6% higher without four-phonon scattering, and 3% lower in the relaxation-time approximation.", "Our own correction for the longest sound waves, which phono3py's mesh samples poorly, gives 15% of the conductivity.", "The grains' walls are taken to scatter every phonon. The conductivity in grains includes 0.60 W/(m K) of tunnelling, which was calculated again with the walls' scattering added to the modes' widths. The values by axis within one grain include tunnelling.", "Tunnelling isn't calculated again for the mean values without four-phonon scattering and with one isotope of each element, but is held at 0.60 W/(m K).", "By the fitted force constants, the lowest optical mode at Γ is 70 cm⁻¹, moving the atoms mostly along b, with 91% of its kinetic energy on Ru (77% on Ru1 and 14% on Ru2); and the lowest mode of the waves that double the cell, at q = (1/2, 0, 1/2), is 56 cm⁻¹, moving the atoms mostly along b, with 97% of its kinetic energy on Ru (96% on Ru1). A mode can be low because its atoms are heavy, so these shares needn't show which atom is held most loosely. But a separate calculation by frozen waves gave 35 cm⁻¹ for the lowest optical mode at Γ and 2i cm⁻¹ for the lowest mode of the waves that double the cell. So at least one of the two calculations is off there, and the conductivity may be too.", "The fitted force constants give no imaginary phonon.", "Its harmonic spectrum, by frozen waves, leaves it unsettled whether any mode is imaginary. The lowest came out at 2i cm⁻¹ at q = (1/2, 0, 0).", "The remaining notes are on the crystal's structure and ground state.", "The ground state leaves out spin–orbit coupling, which is strong on Ru, and can change or remove the moments, and with them the order and any gap."]}, "run_times": {"this_property": ["Drawing of randomly displaced supercells: 5 s on 4 vCPUs (Intel Xeon).", "r²SCAN single point, 36 runs (spin-polarised): from 2.8 min (156 atoms, 12 k-points) to 12 min (260 atoms, 12 k-points) on 16 vCPUs (AMD EPYC), summing to 4.1 h.", "r²SCAN single point, 4 runs (260 atoms, spin-polarised): from 6.0 min (16 k-points) to 10 min (18 k-points) on 32 vCPUs (AMD EPYC), summing to 32 min.", "phono3py and FourPhonon, phonon Boltzmann transport with three-phonon scattering and randomly sampled four-phonon processes, after a fit of force constants to given forces (26 atoms, 225 three-phonon q-points): 10 min on 16 vCPUs (AMD EPYC).", "Together these used 85 vCPU-hours."]}}